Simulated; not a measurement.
{"formula": "YSi2", "space_group": "P6/mmm", "property": "relaxed structure and ground state", "method": {"name": "r²SCAN", "program": "VASP 6.6.1", "in_general": "The crystal is relaxed with density functional theory in VASP, a plane-wave PAW code, using r²SCAN, a meta-GGA functional, with spin. DFT starts from a learned potential's guess (PET-MAD or PET-OMat) where that lies near the starting structure, and from the starting structure too where the guess goes far. A few collinear magnetic orders are tried wherever a moment survives, and the relaxation keeps the starting symmetry unless such an order lowers it. All this is at 0 K, for perfectly ordered crystals, without zero-point energy, spin–orbit coupling, a Hubbard U or long-range dispersion forces. VASP gives the energies, forces and stresses, and our own optimiser moves the atoms and the cell, with the stress corrected for the finite cutoff.", "caveats": ["The real crystal lacks some of its Si. This is the ideal structure, with none missing."]}, "structure": {"cell": {"a": 4.066, "c": 4}, "sites": [["Y", "1a", 0, 0, 0], ["Si", "2d", "1/3", "2/3", 0.5]], "relaxed_in": "r²SCAN", "starting_structure": "a calculated one from the Materials Project", "before_relaxation": {"space_group": "P6/mmm", "cell": {"a": 4.075, "c": 3.99}, "sites": [["Y", "1a", 0, 0, 0], ["Si", "2d", "1/3", "2/3", 0.5]]}}, "values": {"volume_Å3_per_atom": 19.09, "density_g_per_cm3": 4.21, "formation_energy_eV_per_atom": -0.545, "cohesive_energy_eV_per_atom": 5.04, "band_gap_eV": 0.0, "magnetic_order": "none"}, "notes_on_the_results": {"notes": ["Relaxed YSi₂: space group P6/mmm, 3 atoms in the primitive cell, 19.09 Å³ per atom, 4.21 g/cm³", "Neighbours: Y has 12 Si at 3.08 Å. Si has 3 Si at 2.35 Å and 6 Y at 3.08 Å.", "Formation energy: −0.545 eV per atom, from hcp Y (space group P6_3/mmc, ferromagnetic in r²SCAN, unlike the real metal; the moments lower it by about 40 meV per atom) and Si (space group Fd-3m).", "Cohesive energy: 5.04 eV per atom, from free atoms. The elements' own are Y 4.13, Si 4.67. These all leave out spin–orbit coupling, which usually lowers a free atom's energy more than a bound one's, and so would probably lower the crystal's cohesive energy by up to about 0.03 eV per atom.", "Magnetism: no moments. No lower state came from starting with parallel spins.", "Band gap (r²SCAN): none, so it is a metal. The density of states at the Fermi level, averaged over about 0.1 eV, is 0.60 per eV per atom."]}, "run_times": {"this_calculation": ["VASP, r²SCAN single point, 3 runs (3 atoms, light settings): from 26 s (8×8×8 k-mesh) to 32 s (8×8×8 k-mesh, spin-polarised) on 4 vCPUs, summing to 87 s.", "The learned potential PET-OMat, finite-difference Hessian to precondition DFT's relaxation, 2 runs (3 atoms): 7 s each on 4 vCPUs (Intel Xeon).", "VASP, r²SCAN relaxation, 2 runs (3 atoms): 2.0 min (13×13×13 k-mesh, 2 steps) and 2.5 min (8×8×8 k-mesh, 5 steps) on 4 vCPUs (AMD EPYC).", "VASP, r²SCAN single point with band energies (3 atoms, 10×10×10 k-mesh, bands at 171 k-points): 75 s on 4 vCPUs (AMD EPYC).", "Together these used 30 vCPU-minutes."]}}